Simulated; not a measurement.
{"material": "R-3m PdCoO₂(01-12) on Pnnm PtGe₂(110)", "family": "joints between two conductors", "design": {"substrate": "PtGe2", "film": "PdCoO2", "fit": 1}, "method": "One abrupt interface between two stoichiometric slabs in vacuum, at 0 K, with the film strained to the substrate. Indices are on the axes of each space group's standard setting. Each crystal was relaxed beforehand in r²SCAN+rVV10 in VASP. The learned potential PET-MAD ranked its faces and endings, and with D3 chose the arrangement, and but for magnetic metals and some other magnets set the film's thinning and inner displacements and each slab's far face, which DFT holds as they are. r²SCAN+rVV10 in our DFT code (PAW, 480 eV, dipole correction) relaxed up to 6 Å on each side of the interface, and the same atoms of each slab alone, for up to three pairs of endings. The values are those of the pair with the highest work of separation less the cost of its two cuts, which is the potential's less what the bare slabs gain in DFT.", "check_against_measurements": {"summary": "The works were compared with published values for 30 pairs. The 6 pairs of solid elements, whose values rest on estimated surface energies, were 0.27 J/m² off (root mean square), but the 24 of a metal on a carbide, nitride or boride, mostly measured as liquid drops and then raised by 28% (the median by which the solid metals' calculated surface energies exceed their liquids' measured surface tensions), were 1.3 J/m² too high on average, and their differences hardly beat predicting none (1.15 against 1.26 J/m²). The work functions of 41 faces, nearly all of elements, were 0.31 eV off, and 0.11 eV too low on average. Works between other compounds, and the distance, are unchecked. About a fifth of the library was added after this comparison: most of its magnets, ordered alloys and semimetals, every crystal of over 24 atoms, and those with Pr, Nd or a noble gas.", "properties": {"work of separation": {"bar": "missed, with an error in a change of 1.18 J/m², against a bar of 0.45 and 1.44 for predicting no change", "least_change_taken_as_resolved": "1.45 J/m²"}, "contact potential": {"bar": "missed, with an error in a change of 0.41 eV, against a bar of 0.30 and 0.82 for predicting no change", "least_change_taken_as_resolved": "0.45 eV"}}}, "warnings": ["Nothing tests how far the two crystals would react in time, or whether this interface could be grown. Other faces, endings or oxygen contents can give very different values."], "caution": "Some of these results are doubtful; see the notes after them.", "substrate": {"formula": "PtGe2", "space_group": "Pnnm", "lattice_lengths_A": [5.759, 6.216, 2.939], "face": "(110)", "cells_in_the_ending": 1, "outer_planes_before_relaxing": "Ge, Ge at 1.1 Å, Pt₂ at 1.9 Å, Ge at 2.8 Å", "on_the_relaxed_bare_face": "each element's outermost atom lies at a depth of 0.0 Å for Ge and 1.3 Å for Pt", "bare_work_function_eV": 4.48}, "film": {"formula": "PdCoO2", "space_group": "R-3m", "lattice_lengths_A": [2.817, 2.817, 17.74], "face": "(01-12)", "cells_in_the_ending": 1, "outer_planes_before_relaxing": "O, PdCo at 0.5 Å, O at 1.1 Å, O at 2.4 Å", "on_the_relaxed_bare_face": "each element's outermost atom lies at a depth of 0.0 Å for O, 0.6 Å for Co and 0.6 Å for Pd", "note": "The lattice lengths are the unstrained crystal's, and the bare levels the strained film's.", "bare_work_function_eV": 5.21}, "fit": "3 cells of PdCoO₂(01-12) on 2 of PtGe₂(110), with [01-1-1] along [001], in 49.8 Å² and 96 atoms; the film is strained by +0.3% and −4.2% in the plane and +2.2% along its normal", "values": {"work_of_separation_J_per_m2": 1.41, "shortest_distance_across_A": 1.94, "contact_potential_eV": 0.73}, "standard_errors": {}, "definitions": {"work_of_separation_J_per_m2": "The energy to part the interface into two relaxed slabs, with the film still strained.", "shortest_distance_across_A": "The shortest distance between an atom of the substrate and one of the film.", "contact_potential_eV": "The film's work function less the substrate's, on the bare faces that join."}, "search": ["the learned potential PET-MAD, with D3's dispersion, relaxed 32 placings, and has a work of separation of 1.52 J/m² for this one", "PtGe₂ ends, before relaxing and in one cell of its face, in Ge, Ge at 1.1 Å, Pt₂ at 1.9 Å, Ge at 2.8 Å", "PdCoO₂ ends, before relaxing and in one cell of its face, in O, PdCo at 0.5 Å, O at 1.1 Å, O at 2.4 Å"], "other_endings": [], "bonding": "shortest distance across 1.94 Å (O–Ge, the film's atom first); contacts within 1.17 times their covalent radii and 0.7 Å of both atoms' shortest: O–Ge 4.0 per nm² at 1.94–2.00 Å, Co–Ge 2.0 per nm² at 2.35 Å, Pd–Ge 4.0 per nm² at 2.44–2.55 Å", "structure": {"cell_A": [[5.877, 0.0, 0.0], [0.0, 8.474, 0.0], [0.0, 0.0, 38.4]], "symbols": "Ge Ge Pt Pt Ge Ge Ge Ge Pt Pt Ge Ge Ge Ge Pt Pt Ge Ge Ge Ge Pt Pt Ge Ge Ge Ge Pt Pt Ge Ge Ge Ge Pt Pt Ge Ge O Co Pd O O Co Pd O O Co Pd O O Co Pd O O Co Pd O O Co Pd O O Co Pd O O Co Pd O O Co Pd O O Co Pd O O Co Pd O O Co Pd O O Co Pd O O Co Pd O O Co Pd O", "substrate_atoms": 36, "positions_from_the_learned_potential_A": [[0.0, 5.33, 7.4], [1.47, 1.19, 8.14], [5.88, 7.73, 8.82], [1.47, 3.56, 8.82], [1.47, 5.91, 9.77], [0.0, 2.86, 10.75], [0.0, 0.4, 11.07], [1.47, 5.8, 12.24], [0.0, 3.91, 13.03], [1.47, 8.15, 13.03], [1.48, 2.02, 13.81], [5.88, 7.41, 14.98], [0.04, 4.96, 15.31], [1.34, 1.9, 16.26], [0.02, 8.42, 17.25], [1.48, 4.28, 17.25], [1.46, 6.63, 18.25], [5.87, 3.07, 18.88], [2.94, 5.33, 7.4], [4.41, 1.19, 8.14], [2.94, 7.73, 8.82], [4.41, 3.56, 8.82], [4.41, 5.91, 9.77], [2.94, 2.86, 10.75], [2.94, 0.4, 11.07], [4.41, 5.8, 12.24], [2.94, 3.91, 13.03], [4.41, 8.15, 13.03], [4.4, 2.02, 13.82], [2.93, 7.47, 15.02], [2.91, 5.0, 15.29], [4.51, 1.88, 16.28], [2.91, 0.2, 17.24], [4.38, 4.24, 17.15], [4.32, 6.64, 18.05], [2.86, 2.48, 18.5], [0.42, 3.98, 31.0], [1.4, 2.56, 30.37], [4.46, 3.98, 30.33], [2.55, 3.98, 29.83], [0.95, 2.56, 28.58], [2.02, 3.98, 28.0], [4.96, 2.57, 27.97], [3.09, 2.56, 27.4], [1.47, 3.98, 26.18], [2.54, 2.57, 25.59], [5.48, 3.98, 25.59], [3.62, 3.98, 25.01], [1.99, 2.56, 23.8], [3.08, 3.98, 23.21], [0.11, 2.54, 23.24], [4.14, 2.55, 22.62], [2.54, 3.98, 21.42], [3.55, 2.54, 20.77], [0.65, 4.03, 20.99], [4.67, 3.95, 20.25], [0.42, 6.8, 31.0], [1.4, 5.39, 30.37], [4.46, 6.8, 30.33], [2.55, 6.8, 29.83], [0.95, 5.39, 28.58], [2.02, 6.8, 28.0], [4.96, 5.39, 27.97], [3.09, 5.39, 27.4], [1.47, 6.8, 26.18], [2.54, 5.39, 25.59], [5.48, 6.8, 25.59], [3.62, 6.81, 24.98], [1.99, 5.4, 23.8], [3.04, 6.8, 23.17], [0.11, 5.43, 23.23], [4.14, 5.41, 22.59], [2.49, 6.79, 21.33], [3.59, 5.38, 20.77], [0.64, 6.8, 20.64], [4.58, 6.77, 19.96], [0.42, 1.15, 31.0], [1.4, 8.21, 30.37], [4.46, 1.15, 30.33], [2.55, 1.15, 29.83], [0.95, 8.21, 28.58], [2.02, 1.15, 28.0], [4.96, 8.21, 27.97], [3.09, 8.21, 27.4], [1.47, 1.15, 26.18], [2.54, 8.22, 25.59], [5.48, 1.15, 25.59], [3.62, 1.15, 24.98], [1.97, 8.21, 23.78], [3.05, 1.14, 23.17], [0.11, 8.21, 23.13], [4.11, 8.21, 22.53], [2.47, 1.14, 21.35], [3.55, 8.22, 20.72], [0.56, 1.17, 20.69], [4.56, 1.13, 20.09]], "relaxed_positions_A": [[0.0, 5.33, 7.4], [1.47, 1.19, 8.14], [5.88, 7.73, 8.82], [1.47, 3.56, 8.82], [1.47, 5.91, 9.77], [0.0, 2.86, 10.75], [0.0, 0.4, 11.07], [1.47, 5.8, 12.24], [0.0, 3.91, 13.03], [1.47, 8.15, 13.03], [1.47, 2.03, 13.83], [5.87, 7.43, 14.97], [0.03, 4.96, 15.33], [1.38, 1.9, 16.28], [0.0, 8.48, 17.22], [1.51, 4.28, 17.26], [1.45, 6.64, 18.22], [5.84, 3.08, 18.88], [2.94, 5.33, 7.4], [4.41, 1.19, 8.14], [2.94, 7.73, 8.82], [4.41, 3.56, 8.82], [4.41, 5.91, 9.77], [2.94, 2.86, 10.75], [2.94, 0.4, 11.07], [4.41, 5.8, 12.24], [2.94, 3.91, 13.03], [4.41, 8.15, 13.03], [4.41, 2.02, 13.84], [2.93, 7.48, 15.02], [2.92, 5.01, 15.27], [4.45, 1.87, 16.3], [2.89, 0.15, 17.3], [4.37, 4.24, 17.18], [4.35, 6.63, 18.05], [2.85, 2.46, 18.51], [0.43, 3.96, 30.99], [1.41, 2.55, 30.37], [4.47, 3.96, 30.32], [2.56, 3.96, 29.82], [0.96, 2.55, 28.57], [2.03, 3.96, 27.99], [4.97, 2.55, 27.97], [3.1, 2.55, 27.39], [1.47, 3.96, 26.18], [2.55, 2.55, 25.58], [5.49, 3.96, 25.58], [3.63, 3.97, 25.0], [2.0, 2.55, 23.79], [3.09, 3.96, 23.2], [0.12, 2.53, 23.24], [4.15, 2.53, 22.62], [2.55, 3.97, 21.42], [3.56, 2.52, 20.75], [0.65, 4.01, 21.03], [4.68, 3.94, 20.26], [0.43, 6.79, 30.99], [1.41, 5.37, 30.37], [4.47, 6.79, 30.32], [2.56, 6.79, 29.82], [0.96, 5.38, 28.57], [2.03, 6.79, 27.99], [4.97, 5.38, 27.97], [3.1, 5.38, 27.39], [1.47, 6.79, 26.18], [2.55, 5.38, 25.58], [5.49, 6.79, 25.58], [3.62, 6.79, 24.97], [2.0, 5.38, 23.79], [3.06, 6.79, 23.16], [0.12, 5.42, 23.23], [4.15, 5.4, 22.58], [2.49, 6.77, 21.33], [3.57, 5.36, 20.76], [0.64, 6.77, 20.64], [4.59, 6.76, 19.97], [0.43, 1.14, 30.99], [1.41, 8.2, 30.37], [4.47, 1.14, 30.32], [2.56, 1.14, 29.82], [0.96, 8.2, 28.57], [2.03, 1.14, 27.99], [4.97, 8.2, 27.97], [3.1, 8.2, 27.39], [1.47, 1.14, 26.18], [2.55, 8.2, 25.58], [5.49, 1.14, 25.58], [3.62, 1.13, 24.98], [1.98, 8.2, 23.77], [3.06, 1.13, 23.17], [0.12, 8.2, 23.13], [4.13, 8.19, 22.52], [2.47, 1.12, 21.35], [3.56, 8.21, 20.71], [0.56, 1.13, 20.74], [4.58, 1.11, 20.12]], "largest_force_eV_per_A": 0.017}, "notes_on_the_results": {"warnings": ["The joined cell has rearranged, moving an atom of Ge in PtGe₂ by 1.3 Å, and another search could end elsewhere."]}, "run_times": ["structure search with the learned potential PET-MAD and D3 (96 atoms): 138 s on 16 vCPUs (Intel Xeon).", "r²SCAN+rVV10 relaxation of a slab in our DFT code, 3 runs (36 to 96 atoms): 48 to 237 s each on 16 vCPUs (AMD EPYC).", "r²SCAN+rVV10 single point of a slab in our DFT code, 3 runs (36 to 96 atoms): 34 to 190 s each on 16 vCPUs (AMD EPYC)."]}